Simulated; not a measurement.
{"formula": "Ga3Am(BO3)4", "space_group": "C2", "property": "magnetic ordering temperature, exchange couplings and magnons", "method": {"name": "r²SCAN fit to collinear orders' energies, with a classical Monte Carlo", "program": "The DFT code and UppASD 6.0.2", "known_error": "Our tests had too few crystals with such spins to give its error."}, "notes": ["These values belong to the calculated collinear order, which may well not be the real one, and another order would have others.", "The couplings are from the energies of collinear orders, with the relaxed crystal held. 10 runs were made, in cells of up to 40 atoms. The k-meshes have 45 to 64 points.", "The Curie–Weiss temperature is much rougher than an ordering temperature, and can have the wrong sign where couplings compete.", "With the same couplings, quantum spins S would have mean-field and Curie–Weiss temperatures (S + 1)/S times as large as these classical ones.", "The remaining notes are on the crystal's structure and ground state.", "Nearly all the compounds of Am from which the hull is built are copies of like elements' compounds, so a missing competing phase is likelier than usual.", "A partly filled 5f shell has several states in r²SCAN, and a calculation can end in one that is up to 0.1 eV per atom above the lowest, with another gap and another ranking of the magnetic orders. An order of the 5f electrons can distort a crystal far more here than it really does: in our tests it strained a cubic one by 3.5%. In our tests against measurement, r²SCAN bound trivalent americium too weakly, by about 0.8 eV for each Am atom, and tetravalent by 0.4. So it can make americium divalent where it really isn't.", "The ground state's moments on americium are the spins alone, without the orbital moments that spin–orbit coupling brings. In trivalent americium, the usual kind, the orbital moment cancels the spin, so americium may really have no moment.", "r²SCAN puts the filled 5f levels of americium too high and the empty ones too low, so the real gap may be much wider than r²SCAN's, as it was by 1.5 to 2 eV in our tests of three dioxides.", "With spin–orbit coupling a gap in r²SCAN is usually too narrow, so it needn't be nearer the real one than the gap without.", "r²SCAN can choose the wrong magnetic order, or give one to a crystal that really has none."], "caution": "The crystal's structure or ground state is in some doubt; see the notes after the results.", "values": {"curie_temperature_K": null}, "structure": {"cell": {"a": 7.517, "b": 9.355, "c": 6.083, "beta": 113.99}, "sites": [["Ga", "2a", 0, 0, 0], ["Ga", "4c", 0.219, 0.6647, 0.5391], ["Am", "2a", 0, 0.418, 0], ["B", "2b", 0, 0.3872, 0.5], ["B", "2b", 0, 0.9459, 0.5], ["B", "4c", 0.2188, 0.7188, 0.0546], ["O", "2b", 0, 0.5348, 0.5], ["O", "2b", 0, 0.7981, 0.5], ["O", "4c", 0.0724, 0.0186, 0.3557], ["O", "4c", 0.1013, 0.32, 0.3893], ["O", "4c", 0.1699, 0.6351, 0.2049], ["O", "4c", 0.1967, 0.1585, 0.0885], ["O", "4c", 0.2038, 0.8652, 0.0419]], "relaxed_in": "r²SCAN", "starting_structure": "a guess, made by putting other elements into another crystal's structure, with its cell estimated from like compounds, by learned potentials and a fit to DFT's volumes"}, "ground_state": {"method": "r²SCAN", "program": "dft", "energy_above_hull_meV_per_atom": 10, "magnetic_order": "ferromagnetic", "kind_of_order_is_decided_in_this_method": false}, "notes_on_the_results": {"notes": ["Because of the f moments of Am, none of the figures below is given as a value.", "They are fitted to E = −Σ J e·e over pairs of unit vectors, so a positive J favours parallel spins. There are 5 couplings, out to 7.5 Å, which take in those of longer bonds. They have as many terms as there are energies, so nothing tests the fit. The spins are Am 6.0 μB, by the orders' net moments. Spin–orbit coupling is left out, and the functional describes the f moments of Am badly, so what follows may be far from the truth.", "The chief couplings in meV, each with the first atom's number of such neighbours: Am–Am +0.30 (4 at 6.00 Å), +0.10 (2 at 6.08 Å), +0.06 (4 at 7.38 Å), +0.07 (2 at 7.51 Å), 0.00 (2 at 7.51 Å).", "All of one atom's couplings add up to: Am +1.78 meV.", "In the model this order is stable against every small turn, so no spiral, canting or other order lies lower.", "In a classical Monte Carlo (UppASD) it orders at 5.2 K, against 6.9 K in mean field. The Curie–Weiss temperature is +6.9 K for these classical spins.", "Magnons, by UppASD's linear spin-wave theory without anisotropy: their band is 0.95 meV wide, and the stiffness D of ħω = Dq² is 3.8 meV Å², the geometric mean of three principal values that run from 2.2 to 5.2. That is an exchange stiffness A of 0.05 pJ/m.", "The remaining notes are on the crystal's structure and ground state.", "The crystal's relaxation began in space group R32 with 20 atoms in the primitive cell, and didn't keep that symmetry.", "The magnetic order is undecided, since the lowest states are too close to rank with confidence."]}, "run_times": {"this_property": ["r²SCAN single point, 10 runs (40 atoms, spin-polarised): from 49 s (45 k-points) to 4.2 min (64 k-points) on 16 vCPUs (Intel Xeon), summing to 20 min.", "UppASD, classical Heisenberg Monte Carlo temperature scan with the model's ground state and spin waves (1 spin and 7 couplings per cell, supercells of some thousands of spins): 14 s on 16 vCPUs (Intel Xeon).", "Together these used 5.5 vCPU-hours."]}}